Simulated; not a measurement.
{"subject": "A step of wet etching: the Ta–N bond of TaO(OH)₂–NHTaO(OH)₂, attacked in water by H₃PO₄, with 3 further water molecules", "context": "The cluster is a free molecule that stands for one site of the oxidised surface of a nitride of Ta, with no lattice to hold it. A metal starts with at most four neighbours here, fewer than it has in many solids, and so may react far more easily than its film. Its levels include its uptake of water, which is taken to be fast, so they aren't like for like with a nonmetal's. It can take up only the case's own few waters, which it shares with any second metal, so it may still have too few. The etchant is met in hot phosphoric acid. Clusters and etchants are crossed systematically, so this needn't be a workable etch, and one step's rate isn't a film's etch rate.", "cluster_smiles": "[O]=[Ta]([OH])([OH])[NH:2][Ta:1](=[O])([OH])[OH]", "etchant_smiles": "[OH:3]P(O)(O)=O", "numbered_atoms": "1 is the centre, 2 leaves it, and 3 or an atom like it attacks. Protons on N, O, S and halogens are free to move, so the names are of the starting forms.", "total_charge": 0, "method": {"search": "A learned potential (OrbMol-v2), with a correction for the solvent that we fitted to DFT, searched at random for the complexes, intermediates and saddles, with protons passing directly or by way of the other molecules. It kept only paths on which the named etchant breaks the named bond, though a water may bind the centre too, and which leave the cluster's other bonds whole. So an attack by another of the molecules, on another bond or on a capping group may be faster. It also left out structures with a further bridge to a metal, which can be much lower. Most of that search ran on a quicker network that we taught to copy the potential, which then refined the lowest. A second search tried more of the waters on each metal, and other ways of sharing them and their protons, at the minima and saddles of the likelier paths, and a third did so again at those that then seemed to decide the barrier. DFT converged those that seemed clearly lower, and ωB97M-V chose among them. B3LYP-D4 binds each of a metal's ligands about 10 kJ/mol more weakly than ωB97M-V. That, and its liking for H₃O⁺, were then allowed for in choosing those forms, the paths and the side wells. All structures are closed shells, so no path by way of radicals, or of the solid's own electrons and holes, was searched.", "structures_and_vibrations": "B3LYP-D4 in PySCF, in a C-PCM continuum of water with SMD's radii (but at least 2 Å for metals), then converged the lowest candidates, followed each saddle downhill to both its ends by relaxations in short steps, and gave the vibrations, by differences of its forces. Its basis is def2-SVP on H to F, and def2-TZVP on heavier atoms without the main groups' f functions, with diffuse functions on N, chalcogens and halogens. Every structure, vibration and energy here is from DFT or beyond. ", "energies": "Final energies are single points by PySCF, in the def2-TZVPD basis with density fitting, in SMD's continuum of water at 25 °C, with SMD18's radii for Br and I and at least 2 Å for each metal. Elements past Kr have def2's scalar-relativistic core potentials, and there is no other relativity, no spin–orbit coupling and no counterpoise correction. The second continuum is C-PCM, with 1.2 times the van der Waals radii (1.32 Å for H, and at least 2.4 Å for metals) and no surface tensions. The values in a vacuum are on the same structures. There most ions with two or more negative charges don't bind their last electrons, which only the basis holds in. CCSD(T) is a composite estimate of its basis limit in a vacuum, with ωB97M-V's solvation energy added: Hartree–Fock in quadruple zeta, MP2's correlation extrapolated from triple and quadruple zeta (both by PySCF), and Psi4's DLPNO-CCSD(T) less its local MP2 in triple zeta, with its normal cut-offs, but for a tight one on pairs and looser ones on triples. The bases are jun-cc-pV(n+d)Z for H, B to F and Al to Cl, cc-pwCVnZ for the d block, and aug-cc-pwCVnZ less its highest diffuse shell for the heavier p block, with core potentials from Cu on. The d block's outer cores and the heavier p block's d shells are correlated, and other cores are frozen. On 14 small reactions of ours, the local approximation was 0.014 eV (0.6% of their mean size) from canonical CCSD(T) on average, and at most 0.04 eV (3%), and bound every complex a little too weakly.", "charges_and_bond_orders": "Charges, Wiberg's bond orders (both in intrinsic atomic orbitals) and frontier levels are ωB97M-V's in SMD. Atoms are numbered by their lines in that point's own structure, and angles are in degrees.", "free_energies": "A free energy adds to each method's energy the zero-point and thermal terms of a rigid rotor and harmonic oscillator, with Grimme's free-rotor entropy for soft modes, at 1 mol/L. Each state is the lowest arrangement that was found for it, with no symmetry number or entropy of conformers, so values are for one bond. Changes of conformer and of hydrogen bonds, the moves of protons away from an intermediate's centre or within the reactants' and products' complexes, and a metal's uptake of water are all taken to be fast.", "barriers_and_rates": "The barrier is the largest rise in free energy along the path, from the separate reactants, their complex, or any intermediate that is reached before that rise's top. B3LYP-D4, with estimated thermal terms, judges which minima off the path are so reached. But where such a minimum seemed deep enough to raise the barrier, and its way in lay within about 30 kJ/mol of that top, ωB97M-V at 25 °C settles it for all methods. Every method's barrier is along the path that is lowest by ωB97M-V, which needn't be its own lowest. Rates are Eyring's, with no tunnelling or recrossing. The continuum is that of pure water at 25 °C at every temperature, which is a rough stand-in for a hot or concentrated bath, and its own entropy is counted in the energy. Bringing molecules together costs a gas's entropy here, so a barrier from the separate reactants probably grows too fast with temperature, by roughly 15 kJ/mol in 100 K, and these rates give no reliable activation energy."}, "known_errors": "These calculations missed their check against measurements, in every method. On 31 measured rates of molecules in water, ωB97M-V's barriers are 13 kJ/mol (17%) off on average, which is over a hundredfold in rate. It orders 49 of 53 clearly different pairs of molecules' rates rightly, but its differences are about as far off as the measured ones are large. Against 19 etch rates of Si, Ge and their compounds, each taken as one site's barrier, it's 27 kJ/mol (30%) off, and orders only 16 of 21 clear pairs rightly, so it doesn't predict selectivities. Its 22 activation energies are 30 kJ/mol (51%) too low on average. No molecule tested an oxidation, fluoride's attack on Si, or any bond of Si or Ge but Si–O, and nothing tested HfO₂, ZrO₂, a low-k film or any III–V compound but AlN. For metals, ωB97M-V's barriers are 15 kJ/mol (29%) too low on average for eight exchanges on dissolved Al and Ga. Against nine etch rates of metals' oxides they are 44 (54%) too low, and order only 8 of 14 clear pairs rightly. In our own tests, three new searches in place of the one, with an earlier and less thorough way of following them up, moved 102 barriers by 4 kJ/mol (6%) on average, 13 of them by over 10, and by at most 26. Converging and vibrating the structures again in a triple-zeta basis on every atom moved 21 smaller cases' barriers by 1.2 kJ/mol (1.4%) on average, and by at most 4. The forces leave out the grid's response. Adding it, on a finer grid, moved 34 structures' free energies by 0.3 kJ/mol on average (0.4% of a typical barrier), and by at most 3.", "separate_reactants": {"about": "The zero of every level is the cluster alone at 1 mol/L, and the etchant together with its waters at 1 mol/L, each in the continuum. Its metal has taken up no more water there, so the other levels include any that it then binds.", "cluster": {"centre": "Ta6", "centre's_charge": 1.95, "centre's_neighbours": [{"atoms": "Ta6–N5", "group": "NH(Ta), which leaves", "length_ang": 2.019, "bond_order": 0.9, "charge": -1.04, "hydrogen_bonds_accepted": 0}, {"atoms": "Ta6–O7", "group": "O", "length_ang": 1.756, "bond_order": 1.75, "charge": -0.79, "hydrogen_bonds_accepted": 0, "angle_from_the_leaving_atom": 105}, {"atoms": "Ta6–O8", "group": "OH", "length_ang": 1.929, "bond_order": 0.9, "charge": -0.82, "hydrogen_bonds_accepted": 0, "angle_from_the_leaving_atom": 110}, {"atoms": "Ta6–O9", "group": "OH", "length_ang": 1.929, "bond_order": 0.9, "charge": -0.82, "hydrogen_bonds_accepted": 0, "angle_from_the_leaving_atom": 110}], "highest_filled_eV": -10.154, "lowest_empty_eV": 0.555, "imaginary_modes_counted_as_real_per_cm": ["8i"]}, "etchant_with_its_waters": {"molecules": "H₃PO₄ + 3 H₂O", "highest_filled_eV": -11.023, "imaginary_modes_counted_as_real_per_cm": ["14i"]}}, "mechanism": "binding first: the metal takes a new group, beside its waters or in place of one, and the bond breaks afterwards", "lowest_path_found": [{"point": "the reactants' complex", "molecules": "Ta₂H₁₂NO₉⁺ + H₂PO₄⁻", "free_energy_at_25_C_kJ_per_mol": {"ωB97M-V": -106.0, "PBE0-D3(BJ)": -92.7, "r²SCAN-D4": -109.8, "LC-ωPBE-D3(BJ)": -116.3, "ωB97M-V in C-PCM": -127.4}, "energy_without_thermal_terms_by_ωB97M-V_kJ_per_mol": -194.9, "centre": "Ta6", "centre's_charge": 1.99, "centre's_neighbours": [{"atoms": "Ta6–N5", "group": "NH₂(Ta), which leaves", "length_ang": 2.16, "bond_order": 0.58, "charge": -0.96, "hydrogen_bonds_accepted": 0}, {"atoms": "Ta6–O7", "group": "OH₂", "length_ang": 2.176, "bond_order": 0.39, "charge": -0.72, "hydrogen_bonds_accepted": 0, "angle_from_the_leaving_atom": 78}, {"atoms": "Ta6–O8", "group": "O", "length_ang": 1.784, "bond_order": 1.55, "charge": -0.78, "hydrogen_bonds_accepted": 2, "angle_from_the_leaving_atom": 102}, {"atoms": "Ta6–O9", "group": "OH", "length_ang": 1.932, "bond_order": 0.93, "charge": -0.79, "hydrogen_bonds_accepted": 0, "angle_from_the_leaving_atom": 147}, {"atoms": "Ta6–O17", "group": "OH", "length_ang": 1.926, "bond_order": 0.93, "charge": -0.81, "hydrogen_bonds_accepted": 0, "angle_from_the_leaving_atom": 85}]}, {"point": "saddle 1", "what": "Between the two ends of its descents, Ta6–O14 forms.", "unstable_mode_per_cm": "65i", "that_mode_mostly_changes": ["Ta6–O14"], "free_energy_at_25_C_kJ_per_mol": {"ωB97M-V": -98.9, "PBE0-D3(BJ)": -83.2, "r²SCAN-D4": -99.8, "LC-ωPBE-D3(BJ)": -112.9, "ωB97M-V in C-PCM": -130.3}, "energy_without_thermal_terms_by_ωB97M-V_kJ_per_mol": -183.1, "centre": "Ta6", "centre's_charge": 1.93, "centre's_neighbours": [{"atoms": "Ta6–N5", "group": "NH₂(Ta), which leaves", "length_ang": 2.232, "bond_order": 0.47, "charge": -0.96, "hydrogen_bonds_accepted": 0}, {"atoms": "Ta6–O7", "group": "OH", "length_ang": 2.011, "bond_order": 0.69, "charge": -0.82, "hydrogen_bonds_accepted": 1, "angle_from_the_leaving_atom": 151}, {"atoms": "Ta6–O8", "group": "O", "length_ang": 1.759, "bond_order": 1.75, "charge": -0.78, "hydrogen_bonds_accepted": 0, "angle_from_the_leaving_atom": 101}, {"atoms": "Ta6–O9", "group": "OH", "length_ang": 1.949, "bond_order": 0.88, "charge": -0.83, "hydrogen_bonds_accepted": 0, "angle_from_the_leaving_atom": 88}, {"atoms": "Ta6–O14", "group": "O(P)", "length_ang": 3.166, "bond_order": 0.04, "charge": -1.02, "hydrogen_bonds_accepted": 2, "angle_from_the_leaving_atom": 84}, {"atoms": "Ta6–O17", "group": "OH", "length_ang": 2.036, "bond_order": 0.61, "charge": -0.85, "hydrogen_bonds_accepted": 1, "angle_from_the_leaving_atom": 78}]}, {"point": "intermediate 1", "what": "an intermediate with the bond whole, and a new group other than water on the metal", "molecules": "Ta₂H₁₄PNO₁₃", "free_energy_at_25_C_kJ_per_mol": {"ωB97M-V": -149.0, "PBE0-D3(BJ)": -125.5, "r²SCAN-D4": -144.8, "LC-ωPBE-D3(BJ)": -161.9, "ωB97M-V in C-PCM": -183.0}, "energy_without_thermal_terms_by_ωB97M-V_kJ_per_mol": -232.0, "centre": "Ta6", "centre's_charge": 1.98, "centre's_neighbours": [{"atoms": "Ta6–N5", "group": "NH₂(Ta), which leaves", "length_ang": 2.218, "bond_order": 0.5, "charge": -0.95, "hydrogen_bonds_accepted": 0}, {"atoms": "Ta6–O7", "group": "OH", "length_ang": 1.912, "bond_order": 0.97, "charge": -0.77, "hydrogen_bonds_accepted": 0, "angle_from_the_leaving_atom": 85}, {"atoms": "Ta6–O8", "group": "OH₂", "length_ang": 2.232, "bond_order": 0.34, "charge": -0.71, "hydrogen_bonds_accepted": 0, "angle_from_the_leaving_atom": 83}, {"atoms": "Ta6–O9", "group": "OH", "length_ang": 1.914, "bond_order": 0.98, "charge": -0.77, "hydrogen_bonds_accepted": 0, "angle_from_the_leaving_atom": 96}, {"atoms": "Ta6–O12", "group": "O(P)", "length_ang": 1.996, "bond_order": 0.66, "charge": -0.92, "hydrogen_bonds_accepted": 0, "angle_from_the_leaving_atom": 82}, {"atoms": "Ta6–O17", "group": "OH", "length_ang": 1.922, "bond_order": 0.96, "charge": -0.77, "hydrogen_bonds_accepted": 0, "angle_from_the_leaving_atom": 165}]}, {"point": "saddle 2", "what": "Between the two ends of its descents, Ta6–O13 forms.", "unstable_mode_per_cm": "85i", "that_mode_mostly_changes": ["Ta6–O13"], "free_energy_at_25_C_kJ_per_mol": {"ωB97M-V": -122.3, "PBE0-D3(BJ)": -106.5, "r²SCAN-D4": -121.6, "LC-ωPBE-D3(BJ)": -134.6, "ωB97M-V in C-PCM": -150.6}, "energy_without_thermal_terms_by_ωB97M-V_kJ_per_mol": -209.0, "centre": "Ta6", "centre's_charge": 1.92, "centre's_neighbours": [{"atoms": "Ta6–N5", "group": "NH₂(Ta), which leaves", "length_ang": 2.151, "bond_order": 0.58, "charge": -0.95, "hydrogen_bonds_accepted": 0}, {"atoms": "Ta6–O7", "group": "OH", "length_ang": 1.927, "bond_order": 0.93, "charge": -0.79, "hydrogen_bonds_accepted": 0, "angle_from_the_leaving_atom": 92}, {"atoms": "Ta6–O9", "group": "OH₂", "length_ang": 2.197, "bond_order": 0.38, "charge": -0.7, "hydrogen_bonds_accepted": 0, "angle_from_the_leaving_atom": 167}, {"atoms": "Ta6–O13", "group": "O(P)", "length_ang": 2.914, "bond_order": 0.07, "charge": -1.02, "hydrogen_bonds_accepted": 2, "angle_from_the_leaving_atom": 90}, {"atoms": "Ta6–O14", "group": "O(P)", "length_ang": 2.017, "bond_order": 0.65, "charge": -0.94, "hydrogen_bonds_accepted": 0, "angle_from_the_leaving_atom": 86}, {"atoms": "Ta6–O17", "group": "O", "length_ang": 1.749, "bond_order": 1.81, "charge": -0.73, "hydrogen_bonds_accepted": 0, "angle_from_the_leaving_atom": 99}]}, {"point": "intermediate 2", "what": "an intermediate with the bond whole, and a new group other than water on the metal", "molecules": "Ta₂H₁₂PNO₁₂ + H₂O", "free_energy_at_25_C_kJ_per_mol": {"ωB97M-V": -155.2, "PBE0-D3(BJ)": -132.3, "r²SCAN-D4": -150.6, "LC-ωPBE-D3(BJ)": -166.2, "ωB97M-V in C-PCM": -199.5}, "energy_without_thermal_terms_by_ωB97M-V_kJ_per_mol": -242.5, "centre": "Ta6", "centre's_charge": 1.98, "centre's_neighbours": [{"atoms": "Ta6–N5", "group": "NH₂(Ta), which leaves", "length_ang": 2.266, "bond_order": 0.43, "charge": -0.97, "hydrogen_bonds_accepted": 0}, {"atoms": "Ta6–O7", "group": "OH", "length_ang": 1.914, "bond_order": 0.98, "charge": -0.78, "hydrogen_bonds_accepted": 0, "angle_from_the_leaving_atom": 171}, {"atoms": "Ta6–O9", "group": "OH", "length_ang": 1.914, "bond_order": 0.97, "charge": -0.77, "hydrogen_bonds_accepted": 0, "angle_from_the_leaving_atom": 90}, {"atoms": "Ta6–O13", "group": "O(P)", "length_ang": 2.133, "bond_order": 0.47, "charge": -0.95, "hydrogen_bonds_accepted": 1, "angle_from_the_leaving_atom": 83}, {"atoms": "Ta6–O14", "group": "O(P)", "length_ang": 2.148, "bond_order": 0.47, "charge": -1.0, "hydrogen_bonds_accepted": 0, "angle_from_the_leaving_atom": 81}, {"atoms": "Ta6–O17", "group": "OH", "length_ang": 1.896, "bond_order": 1.05, "charge": -0.77, "hydrogen_bonds_accepted": 0, "angle_from_the_leaving_atom": 82}]}, {"point": "held point 1", "what": "No clearly lower saddle was found for this part, in which Ta6–N5 breaks. So B3LYP-D4 held that bond at a series of lengths, and relaxed each structure from its neighbour, starting from an arrangement that the learned potential had searched for. This is that scan's highest point.", "scan's_lengths_ang": [2.49, 2.64, 2.8, 2.96, 3.13, 3.29, 3.45, 3.61], "scan's_B3LYP-D4_energies_above_a_minimum_with_the_bond_whole_kJ_per_mol": [19.3, 21.3, 25.9, 30.5, 39.4, 40.6, 40.8, 40.8], "free_energy_at_25_C_kJ_per_mol": {"ωB97M-V": -112.3, "PBE0-D3(BJ)": -94.1, "r²SCAN-D4": -111.0, "LC-ωPBE-D3(BJ)": -116.8, "ωB97M-V in C-PCM": -143.6}, "energy_without_thermal_terms_by_ωB97M-V_kJ_per_mol": -193.9, "centre": "Ta6", "centre's_charge": 1.95, "centre's_neighbours": [{"atoms": "Ta6–N5", "group": "NH₂(Ta), which leaves", "length_ang": 3.45, "bond_order": 0.03, "charge": -0.89, "hydrogen_bonds_accepted": 0}, {"atoms": "Ta6–O7", "group": "OH", "length_ang": 1.935, "bond_order": 0.89, "charge": -0.82, "hydrogen_bonds_accepted": 0, "angle_from_the_leaving_atom": 69}, {"atoms": "Ta6–O9", "group": "OH", "length_ang": 1.965, "bond_order": 0.8, "charge": -0.81, "hydrogen_bonds_accepted": 1, "angle_from_the_leaving_atom": 76}, {"atoms": "Ta6–O13", "group": "O(P)", "length_ang": 2.161, "bond_order": 0.45, "charge": -0.99, "hydrogen_bonds_accepted": 1, "angle_from_the_leaving_atom": 83}, {"atoms": "Ta6–O14", "group": "O(P)", "length_ang": 2.107, "bond_order": 0.53, "charge": -0.98, "hydrogen_bonds_accepted": 0, "angle_from_the_leaving_atom": 76}, {"atoms": "Ta6–O17", "group": "O", "length_ang": 1.757, "bond_order": 1.73, "charge": -0.74, "hydrogen_bonds_accepted": 1, "angle_from_the_leaving_atom": 174}]}, {"point": "the products' complex", "molecules": "TaH₈PO₉ + TaH₆NO₄", "free_energy_at_25_C_kJ_per_mol": {"ωB97M-V": -184.0, "PBE0-D3(BJ)": -169.6, "r²SCAN-D4": -189.8, "LC-ωPBE-D3(BJ)": -195.4, "ωB97M-V in C-PCM": -204.4}, "energy_without_thermal_terms_by_ωB97M-V_kJ_per_mol": -272.4, "centre": "Ta6", "centre's_charge": 2.0, "centre's_neighbours": [{"atoms": "Ta6–N5", "group": "NH₃(Ta), which leaves", "length_ang": 6.452, "bond_order": 0, "charge": -0.79, "hydrogen_bonds_accepted": 0}, {"atoms": "Ta6–O7", "group": "OH₂", "length_ang": 2.232, "bond_order": 0.34, "charge": -0.71, "hydrogen_bonds_accepted": 0}, {"atoms": "Ta6–O8", "group": "OH", "length_ang": 1.878, "bond_order": 1.09, "charge": -0.76, "hydrogen_bonds_accepted": 0}, {"atoms": "Ta6–O9", "group": "OH", "length_ang": 1.913, "bond_order": 0.98, "charge": -0.77, "hydrogen_bonds_accepted": 0}, {"atoms": "Ta6–O14", "group": "O(P)", "length_ang": 1.971, "bond_order": 0.74, "charge": -0.91, "hydrogen_bonds_accepted": 0}, {"atoms": "Ta6–O15", "group": "OH₂", "length_ang": 2.24, "bond_order": 0.33, "charge": -0.71, "hydrogen_bonds_accepted": 0}, {"atoms": "Ta6–O17", "group": "OH", "length_ang": 1.924, "bond_order": 0.94, "charge": -0.79, "hydrogen_bonds_accepted": 0}]}], "barrier": {"at_25_C_kJ_per_mol": {"ωB97M-V": 42.9, "PBE0-D3(BJ)": 38.2, "r²SCAN-D4": 39.5, "LC-ωPBE-D3(BJ)": 49.3, "ωB97M-V in C-PCM": 55.9}, "range_over_the_methods_kJ_per_mol": 17.7, "that_range_as_percent_of_ωB97M-V's_barrier": 41, "by_ωB97M-V_it_runs": "from intermediate 2 to held point 1", "its_parts_by_ωB97M-V_kJ_per_mol": {"energy_in_a_vacuum": 59.5, "the_continuum": -10.9, "zero_point_energy": -2.3, "thermal_enthalpy": 1.9, "minus_T_times_entropy": -5.3}, "the_same_rise_by_the_structures'_B3LYP-D4_kJ_per_mol": 35.1}, "rates": [{"celsius": 25, "barrier_by_ωB97M-V_kJ_per_mol": 42.9, "log10_of_the_rate_per_second_with_1_mol_per_L_of_etchant": {"ωB97M-V": 5.3, "PBE0-D3(BJ)": 6.1, "r²SCAN-D4": 5.9, "LC-ωPBE-D3(BJ)": 4.1, "ωB97M-V in C-PCM": 3.0}}, {"celsius": 80, "barrier_by_ωB97M-V_kJ_per_mol": 42.3, "log10_of_the_rate_per_second_with_1_mol_per_L_of_etchant": {"ωB97M-V": 6.6, "PBE0-D3(BJ)": 7.3, "r²SCAN-D4": 7.1, "LC-ωPBE-D3(BJ)": 5.7, "ωB97M-V in C-PCM": 4.7}}, {"celsius": 160, "barrier_by_ωB97M-V_kJ_per_mol": 41.5, "log10_of_the_rate_per_second_with_1_mol_per_L_of_etchant": {"ωB97M-V": 8.0, "PBE0-D3(BJ)": 8.5, "r²SCAN-D4": 8.4, "LC-ωPBE-D3(BJ)": 7.2, "ωB97M-V in C-PCM": 6.4}}], "another_path": {"mechanism": "binding first: the metal takes a new group, beside its waters or in place of one, and the bond breaks afterwards", "points": ["the reactants' complex", "saddle 1", "intermediate 1", {"point": "saddle 3", "what": "Between the two ends of its descents, Ta6–N5 breaks.", "unstable_mode_per_cm": "61i", "that_mode_mostly_changes": ["N5–Ta6"], "free_energy_at_25_C_kJ_per_mol": {"ωB97M-V": -97.8, "PBE0-D3(BJ)": -75.3, "r²SCAN-D4": -98.1, "LC-ωPBE-D3(BJ)": -104.5, "ωB97M-V in C-PCM": -123.9}, "energy_without_thermal_terms_by_ωB97M-V_kJ_per_mol": -180.8, "centre": "Ta6", "centre's_charge": 2.03, "centre's_neighbours": [{"atoms": "Ta6–N5", "group": "NH₂(Ta), which leaves", "length_ang": 3.088, "bond_order": 0.08, "charge": -0.89, "hydrogen_bonds_accepted": 0}, {"atoms": "Ta6–O7", "group": "OH", "length_ang": 1.902, "bond_order": 1.0, "charge": -0.76, "hydrogen_bonds_accepted": 0, "angle_from_the_leaving_atom": 171}, {"atoms": "Ta6–O8", "group": "OH", "length_ang": 1.988, "bond_order": 0.74, "charge": -0.82, "hydrogen_bonds_accepted": 1, "angle_from_the_leaving_atom": 70}, {"atoms": "Ta6–O9", "group": "OH", "length_ang": 1.893, "bond_order": 1.03, "charge": -0.75, "hydrogen_bonds_accepted": 0, "angle_from_the_leaving_atom": 75}, {"atoms": "Ta6–O14", "group": "O(P)", "length_ang": 1.962, "bond_order": 0.76, "charge": -0.91, "hydrogen_bonds_accepted": 0, "angle_from_the_leaving_atom": 91}, {"atoms": "Ta6–O17", "group": "OH", "length_ang": 1.98, "bond_order": 0.75, "charge": -0.81, "hydrogen_bonds_accepted": 1, "angle_from_the_leaving_atom": 77}], "other_imaginary_modes_counted_as_real_per_cm": ["52i"]}, "the products' complex"], "barrier_at_25_C_kJ_per_mol": {"ωB97M-V": 57.4, "PBE0-D3(BJ)": 57.1, "r²SCAN-D4": 52.5, "LC-ωPBE-D3(BJ)": 61.7, "ωB97M-V in C-PCM": 75.6}}, "net_reaction": {"about": "That bond's reaction with the neutral reagent, between separate molecules in the continuum with no explicit water, each at 1 mol/L but for water, which is pure. Against eight measured equilibria, ωB97M-V's net reactions are 28 kJ/mol (109%) too favourable for the four in which HF replaces a borate's OH, and 6 (47%) off on average for the rest.", "smiles": "O=P(O)(O)O + [O]=[Ta]([OH])([OH])[NH][Ta](=[O])([OH])[OH] >> O=P(O)(O)[O][Ta](=[O])([OH])[OH] + [NH2][Ta](=[O])([OH])[OH]", "free_energy_at_25_C_kJ_per_mol": {"ωB97M-V": -52.5, "PBE0-D3(BJ)": -49.2, "r²SCAN-D4": -50.8, "LC-ωPBE-D3(BJ)": -56.0, "CCSD(T)": -50.1, "ωB97M-V in C-PCM": -46.8}, "energy_without_thermal_terms_by_ωB97M-V_kJ_per_mol": -52.9}, "other_saddles_or_held_points": {"about": "These are the structures' own B3LYP-D4 energies, with no thermal terms, above the reactants' complex. None is on the paths above.", "list": [{"between": ["intermediate 1", "an intermediate with the bond whole, and a new group other than water on the metal"], "is_a_saddle": true, "energy_kJ_per_mol": 14.4, "changing_bonds_ang": ["O–H 1.22", "O–H 1.20"]}, {"between": ["the reactants' complex", "an intermediate with the bond whole, and a new group other than water on the metal"], "is_a_saddle": true, "energy_kJ_per_mol": 36.0, "changing_bonds_ang": ["Ta–O 3.18"]}]}, "starts_in_the_search": 10398, "doubts": ["Some of these results are doubtful; see the notes after them."], "series": ["MO(OH)₂–NHMO(OH)₂, in which what changes is the element M", "TaO(OH)₂–NHTaO(OH)₂ with each etchant"], "structures_ang": {"the separate cluster": ["O 1.448 -1.079 -2.802", "Ta 0.127 -0.381 -1.878", "O -1.469 -1.450 -2.061", "O -0.241 1.424 -2.452", "N 0.719 -0.368 0.050", "Ta -0.038 0.330 1.787", "O -1.573 1.060 1.346", "O -0.296 -1.123 3.030", "O 1.159 1.637 2.548", "H -1.533 -2.271 -2.574", "H 0.242 1.897 -3.149", "H 1.640 -0.805 0.201", "H -1.157 -1.457 3.326", "H 0.972 2.585 2.629"], "the reactants' complex": ["O -1.328 -1.985 1.910", "Ta -1.866 -0.127 1.502", "O -1.611 -0.921 -0.537", "O -1.700 0.583 3.263", "N 0.403 0.333 1.318", "Ta 1.850 -1.023 0.462", "O 2.545 0.893 -0.301", "O 0.977 -1.660 -0.957", "O 3.712 -1.519 0.325", "O 0.633 0.059 -3.029", "P -0.056 1.429 -2.588", "O -1.466 1.181 -2.115", "O -0.191 2.198 -3.983", "O 0.849 2.188 -1.649", "O -2.153 1.481 0.494", "O -3.755 -0.563 1.576", "O 1.400 -2.177 1.936", "H -1.626 -0.203 -1.237", "H -1.044 1.099 3.753", "H 0.721 0.517 2.276", "H 0.647 2.538 -4.340", "H 4.455 -1.114 0.799", "H 0.794 -0.580 -2.280", "H 1.881 1.457 -0.863", "H -0.772 -1.417 -0.712", "H -1.492 -2.727 1.309", "H 3.386 0.862 -0.786", "H -4.087 -1.394 1.949", "H 0.419 1.248 0.859", "H 0.432 -2.270 2.112", "H -1.956 1.615 -0.464"], "saddle 1": ["O 2.072 -1.174 -2.857", "Ta 1.217 -1.715 -1.236", "O -0.006 -3.074 -1.817", "O 2.614 -2.791 -0.621", "N 1.986 0.037 -0.119", "Ta 1.091 1.869 0.788", "O -0.492 3.048 1.173", "O 2.507 2.902 0.940", "O 1.057 0.937 2.499", "O -3.906 -0.219 1.461", "P -2.595 0.296 0.694", "O -2.684 -0.299 -0.683", "O -2.764 1.872 0.681", "O -1.339 -0.042 1.472", "O 0.179 -1.871 0.666", "O -0.325 -0.344 -1.762", "O 0.428 1.989 -1.133", "H -0.963 -3.152 -1.689", "H 3.317 -3.213 -0.112", "H 2.692 0.412 -0.766", "H -1.904 2.373 0.884", "H 0.258 0.391 2.617", "H -3.991 0.108 2.373", "H -0.074 0.638 -1.618", "H 1.703 -0.619 -3.561", "H -0.269 -2.718 0.820", "H -0.478 3.550 2.003", "H -1.260 -0.429 -1.378", "H 2.533 -0.373 0.646", "H -0.146 2.735 -1.360", "H -0.459 -1.125 0.995"], "intermediate 1": ["O -1.330 -1.825 0.936", "Ta 0.660 -1.756 0.475", "O 1.243 -0.549 1.690", "O -0.167 -3.219 -1.224", "N -0.181 -0.232 -0.940", "Ta 0.131 1.958 -1.105", "O 1.292 1.499 -2.553", "O 1.820 1.560 0.297", "O -1.399 2.291 -2.208", "O -2.388 2.648 2.550", "P -1.620 1.554 1.910", "O -0.981 1.958 0.552", "O -0.441 1.081 2.848", "O -2.544 0.310 1.635", "O 2.213 -1.769 -0.706", "O 0.955 -3.429 1.440", "O 0.750 3.765 -0.888", "H 0.205 0.418 2.439", "H -1.132 -3.214 -1.338", "H 0.013 -0.600 -1.876", "H 1.709 0.767 0.910", "H -2.273 2.551 -1.878", "H 2.272 -2.123 -1.605", "H 0.660 -4.295 1.121", "H -1.588 -2.556 1.517", "H 2.109 2.305 0.848", "H 1.691 0.700 -2.924", "H 1.380 4.228 -0.318", "H -1.199 -0.305 -0.841", "H -2.068 -0.559 1.355", "H 0.205 -3.161 -2.119"], "saddle 2": ["O -0.116 2.231 3.649", "Ta 0.647 1.575 1.985", "O -0.957 2.544 0.787", "O -0.506 0.082 1.828", "N 1.424 1.052 -0.125", "Ta 1.205 -0.791 -1.213", "O 1.755 -1.832 0.312", "O 2.204 0.664 2.665", "O 0.505 -2.662 -2.127", "O -2.329 1.302 -1.047", "P -1.774 -0.036 -1.429", "O -2.761 -0.644 -2.528", "O -1.551 -1.032 -0.298", "O -0.361 0.092 -2.127", "O -1.542 -3.638 -0.880", "O 1.549 3.259 1.606", "O 2.607 -0.653 -2.248", "H -0.762 3.423 0.427", "H -0.979 -0.382 1.084", "H 1.122 1.813 -0.743", "H -0.268 -3.147 -1.675", "H 0.313 -2.639 -3.079", "H 1.158 -1.982 1.063", "H -2.525 -1.539 -2.829", "H -1.318 -4.191 -0.116", "H -1.687 -2.724 -0.522", "H 2.295 -0.302 2.654", "H -1.506 2.053 0.092", "H 2.433 1.199 -0.018", "H 1.633 3.809 0.815", "H 0.090 3.095 4.035"], "intermediate 2": ["O -0.337 0.808 4.247", "Ta 0.043 1.334 2.420", "O 0.513 3.145 2.819", "O -1.682 1.672 1.689", "N 0.701 1.430 0.296", "Ta 1.096 -0.216 -1.211", "O 1.169 -1.736 -2.372", "O -0.604 -0.809 2.052", "O 2.259 0.951 -2.185", "O -2.677 0.831 -0.666", "P -1.719 -0.021 -1.425", "O -2.535 -0.931 -2.420", "O -0.794 -0.942 -0.540", "O -0.574 0.720 -2.184", "O -1.062 -2.855 -3.526", "O 1.868 0.484 2.449", "O 2.198 -0.855 0.193", "H 1.349 3.432 3.220", "H -2.121 1.388 0.843", "H 0.116 2.139 -0.154", "H 0.050 -1.473 2.323", "H 2.037 1.559 -2.906", "H 0.438 -2.247 -2.793", "H -2.002 -1.648 -2.876", "H -1.050 -2.877 -4.497", "H -1.336 -3.746 -3.252", "H -0.782 -0.974 1.084", "H 2.127 0.088 3.295", "H 1.630 1.861 0.357", "H 2.198 -0.445 1.108", "H -0.518 -0.070 4.612"], "held point 1": ["O 3.462 0.067 0.101", "Ta 2.239 -0.599 -1.238", "O 3.523 -1.740 -2.131", "O 0.714 -0.863 -2.333", "N 1.396 -1.760 0.137", "Ta -0.950 0.046 1.909", "O -0.309 -1.471 2.926", "O 3.028 0.965 -2.727", "O 0.645 1.193 1.920", "O -1.895 -0.871 -1.878", "P -2.286 -0.309 -0.555", "O -3.794 0.140 -0.627", "O -1.404 0.878 -0.033", "O -2.087 -1.244 0.691", "O -4.604 1.137 1.651", "O 1.189 1.285 -0.692", "O -2.136 0.831 2.939", "H 3.357 -2.188 -2.974", "H -0.277 -0.837 -2.228", "H 1.797 -1.949 1.054", "H 2.499 1.771 -2.849", "H 0.661 1.994 2.467", "H -0.722 -1.753 3.757", "H -4.151 0.542 0.234", "H -4.818 2.081 1.583", "H -3.779 1.096 2.187", "H 3.268 0.653 -3.616", "H 1.229 1.419 0.292", "H 0.584 -2.352 -0.029", "H 0.215 1.217 -0.828", "H 3.406 0.621 0.891"], "the products' complex": ["O -0.344 1.491 2.396", "Ta -0.227 -0.418 2.465", "O -0.539 -1.341 4.148", "O 0.709 -1.191 1.144", "N 1.826 0.029 3.444", "Ta -1.285 -0.253 -2.201", "O 0.361 0.449 -3.536", "O -2.364 -1.008 -0.864", "O -1.528 -1.519 -3.615", "O 2.049 0.692 -0.323", "P 1.003 1.818 -0.786", "O 0.775 2.808 0.322", "O 1.504 2.329 -2.114", "O -0.352 1.026 -1.027", "O 0.270 -1.666 -1.425", "O -2.028 -0.822 1.712", "O -2.486 1.065 -2.923", "H -0.211 -2.234 4.332", "H 1.664 0.028 0.303", "H 2.347 -0.824 3.669", "H -2.274 -0.949 0.141", "H -0.987 -1.786 -4.372", "H 0.449 -1.553 -0.443", "H 0.943 -0.186 -3.984", "H 0.063 2.030 1.658", "H 2.426 0.584 2.826", "H -2.736 1.876 -2.453", "H -2.829 -0.580 2.202", "H 1.738 0.555 4.318", "H 0.929 1.189 -3.147", "H 1.134 -1.638 -1.867"], "saddle 3": ["O -0.084 0.243 2.456", "Ta -1.111 1.275 1.214", "O -1.551 2.453 -0.260", "O 0.895 1.568 0.358", "N -1.628 -0.334 0.159", "Ta 0.322 -1.289 -2.037", "O 1.276 -1.990 -3.526", "O -0.227 -2.827 -0.903", "O -1.375 -1.265 -2.875", "O 1.359 -2.640 1.216", "P 2.418 -1.570 0.657", "O 2.340 -0.324 1.523", "O 3.769 -2.190 0.521", "O 1.819 -1.213 -0.772", "O -0.379 3.141 2.384", "O -2.689 1.564 2.276", "O 0.499 0.682 -2.122", "H -1.141 -3.145 -0.918", "H 1.560 0.930 0.753", "H -1.607 -1.273 0.555", "H 0.845 -0.072 2.299", "H -2.338 -1.216 -2.822", "H 2.228 -2.180 -3.477", "H 0.854 1.348 -0.617", "H -1.030 2.799 -0.999", "H -0.910 3.947 2.273", "H 0.655 -2.847 0.536", "H -2.787 2.118 3.065", "H -2.308 -0.286 -0.600", "H -0.217 1.187 -2.536", "H 0.542 3.405 2.218"]}, "notes_on_the_results": {"doubts": ["Another path's highest level is nearly as low, and its barrier differs by over 10 kJ/mol. Which of the two is taken is uncertain.", "The highest point of the climb is held point 1, and no saddle, so the barrier is only a rough one."]}, "run_times": ["search by a learned potential (OrbMol-v2) plus a model of solvation (31 atoms): 657 s on 32 vCPUs (AMD EPYC).", "convergence of saddles, with the descents to their ends, by B3LYP-D4 in C-PCM water, in PySCF, 10 runs (31 atoms): 305 to 3,102 s each on 16 vCPUs (AMD EPYC, Intel Xeon).", "relaxation of the lowest candidates by B3LYP-D4 in C-PCM water, in PySCF, 9 runs (31 atoms): 84 to 1,553 s each on 16 vCPUs (AMD EPYC).", "search by a learned potential (OrbMol-v2) plus a model of solvation, 9 runs (9 to 31 atoms): 14 to 2,268 s each on 16 vCPUs (AMD EPYC, Intel Xeon).", "vibrations by B3LYP-D4 in C-PCM water, in PySCF, 10 runs (31 atoms): 1,291 to 2,756 s each on 32 vCPUs (AMD EPYC).", "def2-TZVPD single points in PySCF, in four functionals in SMD water, and in ωB97M-V also in C-PCM and a vacuum, 15 runs (31 atoms): 1,537 to 2,385 s each on 8 vCPUs (AMD EPYC, Intel Xeon).", "relaxed scan of a bond by B3LYP-D4 in C-PCM water, in PySCF (31 atoms): 1,427 s on 16 vCPUs (Intel Xeon).", "relaxation of the lowest candidates by B3LYP-D4 in C-PCM water, in PySCF, 2 runs (13 to 14 atoms): 260 to 430 s each on 8 vCPUs (AMD EPYC).", "vibrations by B3LYP-D4 in C-PCM water, in PySCF, 4 runs (13 to 17 atoms): 212 to 252 s each on 16 vCPUs (AMD EPYC, Intel Xeon).", "relaxation of the lowest candidates by B3LYP-D4 in C-PCM water, in PySCF, 5 runs (8 to 17 atoms): 64 to 276 s each on 4 vCPUs (AMD EPYC, Intel Xeon).", "def2-TZVPD single points in PySCF, in four functionals in SMD water, and in ωB97M-V also in C-PCM and a vacuum, 7 runs (8 to 17 atoms): 140 to 483 s each on 4 vCPUs (AMD EPYC, Intel Xeon).", "search by a learned potential (OrbMol-v2) plus a model of solvation, 2 runs (8 to 9 atoms): 161 to 246 s each on 4 vCPUs (AMD EPYC).", "vibrations by B3LYP-D4 in C-PCM water, in PySCF, 3 runs (8 to 9 atoms): 79 to 163 s each on 4 vCPUs (AMD EPYC, Intel Xeon)."]}